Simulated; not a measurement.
{"formula": "Ca6Ga5", "space_group": "Immm", "property": "electric field gradients and quadrupole couplings", "method": {"name": "r²SCAN", "program": "dft", "known_error": "In our tests on 74 crystals, 83 quadrupole couplings of various elements lay typically 10% from the measured ones, and within 25% four times in five, though small ones can be far off."}, "notes": ["The gradients are for atoms at rest. Vzz is the tensor's principal value of largest size. A coupling is the size of eQVzz/h, for the isotope's tabulated quadrupole moment Q (Stone, IAEA, INDC(NDS)-0833, 2021). A site's number counts its element's sites in the structure's order."], "caution": "Some of these results are doubtful; see the notes after them.", "structure": {"cell": {"a": 5.124, "b": 7.347, "c": 15.439}, "sites": [["Ca", "4g", 0, 0.2486, 0], ["Ca", "8l", 0, 0.2495, 0.3364], ["Ga", "2b", 0, 0.5, 0.5], ["Ga", "4i", 0, 0, 0.1719], ["Ga", "4j", 0.5, 0, 0.3284]], "relaxed_in": "r²SCAN", "starting_structure": "a calculated one from the Alexandria database"}, "values": {"sites": {"Ca1": {"Vzz_1e21_V_per_m2": -0.62, "asymmetry": 0.48, "isotope": "43Ca", "quadrupole_coupling_size_MHz": 0.61, "highest_NQR_line_MHz": 0.128}, "Ca2": {"Vzz_1e21_V_per_m2": 1.09, "asymmetry": 0.68, "isotope": "43Ca", "quadrupole_coupling_size_MHz": 1.08, "highest_NQR_line_MHz": 0.22}, "Ga1": {"Vzz_1e21_V_per_m2": -8.57, "asymmetry": 0.09, "Vzz_axis": "along b", "isotope": "69Ga", "quadrupole_coupling_size_MHz": 35.4, "highest_NQR_line_MHz": 17.7}, "Ga2": {"Vzz_1e21_V_per_m2": -1.59, "asymmetry": 0.06, "Vzz_axis": "along b", "isotope": "69Ga", "quadrupole_coupling_size_MHz": 6.57, "highest_NQR_line_MHz": 3.29}, "Ga3": {"Vzz_1e21_V_per_m2": 3.54, "asymmetry": 0.49, "Vzz_axis": "along b", "isotope": "69Ga", "quadrupole_coupling_size_MHz": 14.6, "highest_NQR_line_MHz": 7.61}}}, "ground_state": {"method": "r²SCAN", "program": "dft", "energy_above_hull_meV_per_atom": 78, "magnetic_order": "none"}, "notes_on_the_results": {"notes": ["At Ga2, a coarser mesh of k-points changes the gradient by 6%.", "At Ga3, a coarser mesh of k-points changes the gradient by 7%.", "By Löwdin's projections, Ga1's p orbital along the axis of Vzz holds 1.12 electrons, and the two across it 0.77 each on average; Ga2's p orbital along the axis of Vzz holds 0.78 electrons, and the two across it 0.74 each on average; Ga3's p orbital along the axis of Vzz holds 0.75 electrons, and the two across it 0.88 each on average. These counts move charge from anions to cations, so they compare only between sites with like neighbours, and to about 0.03 electron. In our tests such counts followed large changes of a gradient, but not always those of about 10%.", "At Ca1 and Ca2, a coarser mesh of k-points may change the gradient by up to a quarter, or by 0.04 × 10²¹ V/m² where it is small."]}, "run_times": {"this_property": ["r²SCAN single point with electric field gradients (11 atoms, 648 k-points): 17 s on 16 vCPUs (AMD EPYC).", "r²SCAN single point with electric field gradients (11 atoms, 320 k-points): 28 s on 4 vCPUs (AMD EPYC).", "r²SCAN single point (11 atoms, 320 k-points): 48 s on 4 vCPUs (AMD EPYC).", "Together these used 9.6 vCPU-minutes."]}}